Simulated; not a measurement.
{"formula": "Pt", "space_group": "Fm-3m", "property": "dilute substitutional solute", "of": {"solute": "Ba"}, "method": {"name": "r²SCAN supercell, relaxed in a fixed cell and corrected for its strain", "program": "dft", "known_error": "In pure non-magnetic metals, plain r²SCAN missed 22 measured heats of solution by 0.13 eV on average and up to 0.5, 32 changes of volume by 0.6 Å³ and up to 3.8, with transition metals' the worst, and 18 bindings with a vacancy by 0.07 eV and up to 0.2, and all three heats at saturation were 0.3 to 0.7 eV too high."}, "notes": ["One atom of Ba took the place of one of Pt in a supercell of 48 atoms that repeats every 9.7 Å, and the atoms were relaxed in the fixed cell.", "No site between the atoms was calculated. Each relaxation kept its starting symmetry, so a lower form with less would have been missed. Zero-point motion and the entropy of vibrations are left out.", "The values leave out spin–orbit coupling."], "caution": "Some of these results are doubtful; see the notes after them.", "values": {"replaces": "Pt", "heat_of_solution_from_its_element_eV": 1.45, "heat_of_solution_at_saturation_eV": 4.85, "change_of_volume_Å3_per_solute_atom": 15.4, "strongest_binding_with_a_neighbouring_vacancy_eV": 1.33}, "structure": {"cell": {"a": 3.94}, "sites": [["Pt", "4a", 0, 0, 0]], "relaxed_in": "r²SCAN", "starting_structure": "a measured one from the Crystallography Open Database"}, "ground_state": {"method": "r²SCAN", "program": "dft", "energy_above_hull_meV_per_atom": 0, "magnetic_order": "none"}, "notes_on_the_results": {"notes": ["Its heat of solution is 1.45 eV, counted from bcc Ba (space group Im-3m). At saturation the heat is 4.85 eV, with a chemical potential, counted from the element at 0 K, of −3.40 eV for Ba, in equilibrium with solid BaPt₅ from the Materials Project. The higher that is, the less dissolves.", "Relaxing moves the nearest atoms: 12 Pt by 0.10 Å outwards on average. By the cell's stress and the host's bulk modulus, each atom of Ba would swell the crystal by 15.4 Å³, or 101% of a mean atom's volume. For the fixed cell's strain, 0.18 eV has been taken off its energy there. For so large a misfit, larger cells changed the heats by up to 0.2 eV in our tests. No moment was put on the solute.", "Its binding energy with a vacancy of Pt at 2.79 Å is 1.33 eV, so they attract. There the Ba moves 1.39 Å towards the empty site, which is 50% of the way. That is counted from the solute and the vacancy in cells of their own, with every cell corrected for its strain.", "The remaining notes are on the crystal's structure and ground state.", "Learned potentials relaxed some other structures of this formula and put them higher, and DFT didn't calculate them, so one may still be lower."]}, "run_times": {"this_property": ["Choice of a supercell: 4 s on 16 vCPUs (AMD EPYC).", "r²SCAN single point, 3 runs (1 atom, 10,080 k-points): 39 to 46 s each on 4 vCPUs (AMD EPYC), summing to 2.1 min.", "r²SCAN single point, 6 runs: from 70 s (47 atoms, 3×3×3 k-mesh, spin-polarised) to 4.3 min (48 atoms, 210 k-points) on 16 vCPUs (AMD EPYC), summing to 17 min.", "r²SCAN relaxation in a fixed cell, 6 runs (3×3×3 k-mesh): from 29 s (48 atoms, 4 steps) to 2.9 min (47 atoms, 10 steps) on 16 vCPUs (AMD EPYC), summing to 6.6 min.", "Together these used 6.4 vCPU-hours.", "Its runs, timed or not, include those on the perfect crystal, but not any shared ones behind its elements' energies and its competing phases."]}}